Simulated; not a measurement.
{"formula": "Ca3WO6", "space_group": "P2_1/c", "property": "point defect", "of": {"defect": "Li on Ca's site", "site": ["Ca", "2a", 0, 0, 0]}, "method": {"name": "HSE06 supercell at one k-point, with the atoms relaxed from where r²SCAN left them after a search in PBEsol, and corrected for its size, with r²SCAN's changes of energy in a larger supercell of 200 atoms", "program": "VASP 6.6.1, with our DFT code for the band gap and the permittivities, and pydefect 0.10.1 for the correction", "known_error": "Only two deep acceptors' levels were checked, which were 0.06 and 0.13 eV deeper than measured; it binds localised holes less deeply than our study in r²SCAN, by up to 2 eV in the widest gaps; those tests had no larger supercell and no relaxation in the hybrid."}, "notes": ["In such a compound of W, HSE06's gap may be too wide as well as too narrow, and the levels' depths err with it.", "The remaining notes are on the crystal's structure and ground state.", "A real form can lie above another if it is made at high pressure or temperature. DFT can also misrank two forms, as r²SCAN puts rutile above anatase, and hcp Co above bcc.", "In a wide-gap oxide of Ti, V, Nb, Ta, Mo or W, the gap in r²SCAN is typically 0 to 15% below the measured edge of absorption, by our tests."], "caution": "Some of these results are doubtful; see the notes after them.", "values": {"host_band_gap_eV": 4.74, "stable_charges": [3, 1, -1], "further_charges_may_be_stable": true, "transition_levels": [{"charges": "+3/+1", "above_valence_band_eV": 1.17, "below_conduction_band_eV": 3.57}, {"charges": "+1/-1", "above_valence_band_eV": 1.23, "below_conduction_band_eV": 3.51}]}, "structure": {"cell": {"a": 5.527, "b": 5.814, "c": 9.693, "beta": 124.47}, "sites": [["Ca", "2a", 0, 0, 0], ["Ca", "4e", 0.2265, 0.0586, 0.7431], ["W", "2d", 0.5, 0, 0.5], ["O", "4e", 0.1658, 0.1755, 0.4496], ["O", "4e", 0.2609, 0.7251, 0.4279], ["O", "4e", 0.3912, 0.0545, 0.2753]], "relaxed_in": "r²SCAN", "starting_structure": "a measured one from the Crystallography Open Database"}, "ground_state": {"method": "r²SCAN", "program": "our DFT code", "energy_above_hull_meV_per_atom": 8, "magnetic_order": "none"}, "notes_on_the_results": {"notes": ["Charges from +3 to −1 were calculated, in a supercell of 80 atoms whose images lie 11.1 Å apart. There, at one mean-value k-point, away from Γ, VASP relaxed 82 defect structures with PBEsol, and then, with r²SCAN, the best at each charge that the defect held. A relaxation stops, often at its first step in the second functional, once it is predicted to gain under 4 meV more in the first or 8 meV in the second, and that gain is counted. One that runs out of steps may have up to 50 meV left. The size correction (after Kumagai and Oba) uses a static permittivity of 19 to 33 by axis. Each of two sites of Ca had its own search through the charges. The numbers here are for the site Ca1, on which the defect costs least in r²SCAN, to within 0.05 eV, at a charge of +3.", "VASP then relaxed the perfect cell and five of the defect's structures in HSE06, on the same lattice. The perfect cell's atoms moved by up to 0.01 Å, which gained 0.07 eV, and the defect's structures were given the same moves beforehand. The valence-band top is the perfect cell's highest level, moved by r²SCAN's step from its k-point to the true top. The gap of 4.74 eV is HSE06's by our DFT code on r²SCAN's structure, plus the 0.06 eV by which relaxing widened it at the cell's k-point. These values leave out spin–orbit coupling, which narrows the ground state's gap by 0.07 eV.", "With r²SCAN, VASP also relaxed the states that are stable or nearly so in a larger supercell, of 200 atoms whose images lie 14.8 Å apart, and corrected them likewise. That changed their energies by +0.43 eV at +3, +0.21 eV at +2, +0.14 eV at +1, −0.02 eV at 0 and −0.01 eV at −1. HSE06 wasn't run in that cell, and its energies at those charges are given the same changes. A still larger cell might move a level by up to as much again, either way.", "As the Fermi level rises through the gap, the defect's charge goes from +3 to +1, then −1. (+3/+1) lies 1.17 eV above the valence-band top and 3.57 eV below the conduction-band bottom. It takes more than one electron at once, but there the charge +2 lies 0.04 eV higher, so near that a negative U isn't shown. (+1/−1) lies 1.23 eV above the valence-band top and 3.51 eV below the conduction-band bottom. It takes more than one electron at once (negative U), and there the charge 0 lies 0.34 eV higher.", "Counting from the valence-band top, the study from r²SCAN's energies, in HSE06's gap of 4.68 eV on r²SCAN's structure, has (+3/0) at 1.05 eV; (0/−1) at 1.16 eV. That study's energy at a charge of 0 isn't plain r²SCAN's, whose self-interaction tends to spread a carrier. The trapped hole's energy is taken from its orbital, as calculated in the same structure without that carrier.", "At a charge of −1, it has 6 O at 2.19 to 2.33 Å, where Ca had 6 O at 2.27 to 2.33 Å. At a charge of +1, it has 5 O at 1.93 to 2.24 Å, where Ca had 6 O at 2.27 to 2.33 Å (of which 1 O is now 2.58 Å away), and lies 0.4 Å off the site, and one O atom has moved 1.3 Å off its site, and two O have formed a bond of 1.49 Å. At a charge of +3, it has 5 O at 1.93 to 2.49 Å, where Ca had 6 O at 2.27 to 2.33 Å (of which 1 O is now 2.54 Å away), and lies 0.8 Å off the site, and one O atom has moved 2.0 Å off its site, and two O have formed a bond of 1.45 Å.", "The defect's own relaxation in HSE06 gained 0.09 eV at +3, 0.23 eV at +2, 0.05 eV at +1, 0.03 eV at 0 and 0.01 eV at −1. With self-interaction taken out, the study in r²SCAN traps a hole 1.16 eV from the valence-band top, at a charge of 0. Methods can differ by half an eV or more on such a carrier, even on one structure.", "The following capture's numbers are only for information, and aren't settled, since one of its two states isn't counted as stable. At a charge of 0 the defect can capture an electron from the conduction-band bottom, which frees 3.85 eV. The atoms then move, by 3.7 amu^½ Å in mass-weighted distance, and give 1.58 eV to phonons, so the emission peaks at 2.26 eV. Of that relaxation, 0.40 eV is the correction for the cell's size, mostly for the ions' polarisation beyond it. The motion and its forces are only those within the cell. By the forces that set off that motion, the phonons' mean energy is 49 meV, and so the Huang–Rhys factor is 32. That makes the band 0.66 eV wide at half its height in the cold, and 0.76 eV at 300 K. The two states' parabolas cross 0.81 eV up, which is the classical barrier to capture without light. Any error in HSE06's gap passes into these energies. This capture is at the level (0/−1), 0.89 eV above the valence-band top and 3.85 eV below the conduction-band bottom. That isn't among the levels above, since the state at a charge of 0 misses being stable by 0.34 eV where it comes nearest. In that state, with one unpaired electron and 77% of the atoms' spin on one O, it has 5 O at 2.09 to 2.37 Å, where Ca had 6 O at 2.27 to 2.33 Å (of which 1 O is now 2.57 Å away).", "The levels on the other site are only for information, and are from r²SCAN's energies in the first supercell, counted from HSE06's valence-band top. On Ca2 it costs 0.29 eV more in mid-gap, and has (+2/+1) at 0.98 eV; (+1/0) at 1.19 eV; (0/−1) at 1.22 eV.", "This Li has no valence electron left to give once the defect's charge is −1, so at +1 and +3 the further holes are on the host's atoms. Only the nearest neighbours are listed, so longer bonds may be left out. An element's sites are numbered in the order in which the structure lists them.", "The remaining notes are on the crystal's structure and ground state.", "The crystal lies 8 meV per atom above another structure of this formula, one from the Materials Project in space group R-3."]}, "run_times": {"this_property": ["Our DFT code, r²SCAN single point (20 atoms, 36 k-points): 11 s on 4 vCPUs (Intel Xeon Platinum 8488C).", "Our DFT code, HSE06 single point with band energies (20 atoms, 24 k-points, bands at 6 k-points): 92 s on 16 vCPUs (Intel Xeon).", "Our DFT code, r²SCAN single point with band energies (20 atoms, 72 k-points, bands at 4 k-points): 17 s on 4 vCPUs (Intel Xeon).", "Our DFT code, r²SCAN DFPT Γ-point phonons, permittivity and Born charges with their ground state (20 atoms, 36 k-points, further k-points of its own for the field's response): 55 s on 16 vCPUs (AMD EPYC).", "pydefect, finite-size charge corrections, 112 runs: 1 to 4 s each on 4 vCPUs, summing to 4.1 min.", "Its runs, timed or not, include those on the perfect crystal, and the semilocal search for the defect's structures."]}}